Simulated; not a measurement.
{"formula": "BaAg2S2", "space_group": "P-3m1", "property": "self-trapping of a carrier as a small polaron", "of": {"carrier": "electron"}, "method": {"name": "r²SCAN supercell at one k-point, searched from several distortions in PBEsol, with the carrier's self-interaction avoided by taking its energy from an orbital of the distorted, neutral cell and its forces from a run with a twentieth of it", "program": "VASP 6.6.1, with our DFT code for the permittivities", "known_error": "In 34 cases in oxides and halides, of which only three were free holes, it agreed with measurement on whether a carrier traps itself."}, "notes": ["A starting distortion around a single atom was calculated for Ag and Ba, and for no other element.", "The remaining notes are on the crystal's structure and ground state.", "A real form can lie above another if it is made at high pressure or temperature. DFT can also misrank two forms, as r²SCAN puts rutile above anatase, and hcp Co above bcc.", "r²SCAN puts Cu's and Ag's filled d levels too high, so such a compound's gap is typically 0.6 to 1.1 eV too narrow, and can close."], "caution": "The crystal's structure or ground state is in some doubt; see the notes after the results.", "values": {"trapping_energy_eV": 0.0}, "structure": {"cell": {"a": 4.385, "c": 7.241}, "sites": [["Ag", "2d", "1/3", "2/3", 0.3764], ["Ba", "1a", 0, 0, 0], ["S", "2d", "1/3", "2/3", 0.7441]], "relaxed_in": "r²SCAN", "starting_structure": "a measured one from the Crystallography Open Database"}, "ground_state": {"method": "r²SCAN", "program": "our DFT code", "energy_above_hull_meV_per_atom": 26, "magnetic_order": "none"}, "notes_on_the_results": {"notes": ["The supercell has 50 atoms, and its images lie 10.5 Å apart. In that cell, at one mean-value k-point, away from Γ, VASP relaxed three starting distortions with PBEsol, in which none bound the electron, and then the likeliest of them with r²SCAN. In r²SCAN, at that k-point, the undistorted cell's lowest empty orbital is 49% on S, 41% on Ag and 10% on Ba, counting only what lies within spheres about the atoms, which would miss much of it if it is s-like.", "No self-trapped electron was found. From the likeliest starting structure it spread too far to count as localised in both functionals, even when the forces that it exerts on the atoms were artificially increased. So the trapping energy is given as 0. A large polaron, wider than the cell, isn't ruled out.", "The remaining notes are on the crystal's structure and ground state.", "The crystal lies 26 meV per atom above another structure of this formula, one from our own calculations in space group R-3."]}, "run_times": {"this_property": ["Our DFT code, r²SCAN single point (5 atoms, 108 k-points): 7 s on 4 vCPUs (Intel Xeon).", "Our DFT code, r²SCAN DFPT Γ-point phonons, permittivity and Born charges with their ground state (5 atoms, 240 k-points, further k-points of its own for the field's response): 23 s on 16 vCPUs (AMD EPYC).", "pydefect, finite-size charge corrections: 2 s on 4 vCPUs (Intel Xeon)."]}}